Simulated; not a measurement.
{"formula": "KEuMnH6", "space_group": "F-43m", "property": "Mössbauer parameters", "of": {"nucleus": "151Eu"}, "method": {"name": "r²SCAN", "program": "dft", "known_error": "In our tests its isomer shifts missed 26 measured ones by 1.3 mm/s on average, of a range of 14."}, "notes": ["The parameters are for atoms at rest. Velocities are for the γ ray of 21.54 keV. The coupling is eQVzz, for the ground level's tabulated quadrupole moment Q of +903 mb (Stone, IAEA, INDC(NDS)-0833, 2021).", "The isomer shift is against EuF₃, from the density at the nucleus by a straight line that is fitted to the measured shifts of 26 sites. It spreads the shifts of Eu(II) about half as widely again as they are measured. For Eu(III) it has held only in oxides and a fluoride. Beside Cl and Br, r²SCAN left that ion partly divalent, and its shift 4 mm/s too low. We haven't compared this nucleus's calculated couplings with measured ones.", "Spin–orbit coupling is left out, which can move the gradients at and beside Eu. In our tests it moved some heavy elements' by next to nothing, and Bi's in Bi₂Se₃ by over half.", "The gradients are those of the magnetic state, whose order, uneven filling of the orbitals or slight distortion can give a site a gradient or an asymmetry that the structure's symmetry forbids.", "The remaining notes are on the crystal's structure and ground state.", "r²SCAN can make the volume of a compound of divalent Eu 5% too small.", "r²SCAN puts europium's filled 4f states too high, so the real gap may be much wider than r²SCAN's.", "r²SCAN can choose the wrong magnetic order, or give one to a crystal that really has none."], "caution": "The crystal's structure or ground state is in some doubt; see the notes after the results.", "values": {"sites": {"Eu": {"isomer_shift_mm_per_s": -11.5, "quadrupole_coupling_mm_per_s": -4.19, "Vzz_1e21_V_per_m2": -3.34, "asymmetry": 0.01, "Vzz_axis": "along ⟨110⟩ (towards a neighbouring H)"}}}, "structure": {"cell": {"a": 7.561}, "sites": [["K", "4a", 0, 0, 0], ["Eu", "4b", 0.5, 0.5, 0.5], ["Mn", "4c", 0.25, 0.25, 0.25], ["H", "24g", 0.0314, 0.25, 0.25]], "relaxed_in": "r²SCAN", "starting_structure": "a calculated one, made by putting other elements into a structure from the Materials Project or the Crystallography Open Database and relaxing it with the learned potential PET-OMat"}, "ground_state": {"method": "r²SCAN", "program": "dft", "energy_above_hull_meV_per_atom": 31, "magnetic_order": "ferrimagnetic"}, "notes_on_the_results": {"notes": ["No hyperfine field is given, since in our tests at Eu and Gd its contact part was 3 to 8 times the whole measured field.", "The structure's symmetry would allow no gradient at Eu, but the magnetic order, or a distortion too slight to be shown, breaks that symmetry.", "The remaining notes are on the crystal's structure and ground state.", "A distortion to a lower symmetry strains the crystal by up to 1.0% and shifts atoms by up to 0.03 Å, which is averaged out in the structure that is given."]}, "run_times": {"this_property": ["r²SCAN single point with electric field gradients (18 atoms, 200 k-points, spin-polarised): 59 s on 16 vCPUs (Intel Xeon)."]}}